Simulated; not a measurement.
{"formula": "CaLaRhGa", "space_group": "Amm2", "property": "electric field gradients and quadrupole couplings", "method": {"name": "r²SCAN", "program": "dft", "known_error": "In our tests on 74 crystals, 83 quadrupole couplings of various elements lay typically 10% from the measured ones, and within 25% four times in five, though small ones can be far off."}, "notes": ["The gradients are for atoms at rest. Vzz is the tensor's principal value of largest size. A coupling is the size of eQVzz/h, for the isotope's tabulated quadrupole moment Q (Stone, IAEA, INDC(NDS)-0833, 2021)."], "caution": "Some of these results are doubtful; see the notes after them.", "values": {"sites": {"Ca": {"Vzz_1e21_V_per_m2": 1.39, "asymmetry": 0.05, "isotope": "43Ca", "quadrupole_coupling_size_MHz": 1.37, "highest_NQR_line_MHz": 0.293}, "La": {"Vzz_1e21_V_per_m2": 7.91, "asymmetry": 0.13, "isotope": "139La", "quadrupole_coupling_size_MHz": 39.4, "highest_NQR_line_MHz": 8.43}, "Rh": {"Vzz_1e21_V_per_m2": -11.6, "asymmetry": 0.47}, "Ga": {"Vzz_1e21_V_per_m2": 4.21, "asymmetry": 0.68, "Vzz_axis": "along b", "isotope": "69Ga", "quadrupole_coupling_size_MHz": 17.4, "highest_NQR_line_MHz": 9.36}}}, "structure": {"cell": {"a": 3.957, "b": 4.21, "c": 11.946}, "sites": [["Ca", "2a", 0, 0, 0], ["La", "2b", 0.5, 0, 0.2825], ["Rh", "2a", 0, 0, 0.7245], ["Ga", "2b", 0.5, 0, 0.5827]], "relaxed_in": "r²SCAN", "starting_structure": "a calculated one from the Alexandria database"}, "ground_state": {"method": "r²SCAN", "program": "dft", "energy_above_hull_meV_per_atom": 37, "magnetic_order": "none"}, "notes_on_the_results": {"notes": ["By Löwdin's projections, Ga's p orbital along the axis of Vzz holds 0.78 electrons, and the two across it 0.81 each on average. These counts move charge from anions to cations, so they compare only between sites with like neighbours, and to about 0.03 electron. In our tests an imbalance of under 0.2 electron followed the gradient poorly.", "At Ca, La and Rh, a coarser mesh of k-points may change the gradient by up to a quarter, or by 0.04 × 10²¹ V/m² where it is small."]}, "run_times": {"this_property": ["r²SCAN single point with electric field gradients, 2 runs (4 atoms): 23 s (4,200 k-points) and 45 s (10,164 k-points) on 16 vCPUs (AMD EPYC).", "r²SCAN single point (4 atoms, 2,160 k-points): 66 s on 4 vCPUs (AMD EPYC).", "Together these used 23 vCPU-minutes."]}}